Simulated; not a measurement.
{"step": "NbBr5* + SiCl3* → NbBr4* + SiBrCl3*", "face": "NbSi₂(10-12)", "about": "Part of a network of reactions for the thermal atomic layer deposition of NbSi2 on itself. The slab was cut from the crystal at rev-vdW-DF2's lattice (a = 4.810, c = 6.607 Å), and is 7.6 Å thick, with its lowest 52% of atoms held and Si outermost. In rev-vdW-DF2 it had the lowest surface energy, by only 1 to 3%, of 24 endings of 6 low-index faces that aren't polar, each in its smallest cell, at chemical potentials midway between those of the film's equilibria with its two neighbouring solids. In rev-vdW-DF2's tests of this slab with Cl, CO and an adatom, a finer k-mesh than the energies' moved an energy of adsorption by up to 0.006 eV (0.5%), a wider cell (where the site was the same) by 0.01 eV (1.0%), and more held layers by 0.03 eV (2.5%), where the percentages are of those energies' mean size.", "method": "Plane-wave PAW DFT in our DFT code. rev-vdW-DF2 made the structures and vibrations, from starts that learned potentials proposed, and r²SCAN+rVV10, optB88-vdW and RPBE are single points on those structures. optB88-vdW is close kin to rev-vdW-DF2, so their agreement shows little, and RPBE has no dispersion, so it binds large fragments too weakly. A star marks what is adsorbed. Each fragment is alone in its cell on a clean face, where a film that grows is crowded and rough. Energies are electronic, with no zero-point energy unless they say so. The slab is Nb36Si80, with its lowest 60 atoms held, in a cell of 2.05 nm² by 25 Å, with a dipole correction. Its k-mesh is 2×2 shifted for structures and 2×2 shifted for energies, which are extrapolated from a Gaussian smearing of 0.2 eV. Each energy had a search for lower electronic states. rev-vdW-DF2's also tested for a magnet, and the other methods have spin only where it found one. Wavenumbers are with the slab held still, so by the reduced mass the stretch of a bond to one of its atoms is too low, by up to about half where that atom is much the lighter. Reactants and products are each at their lowest found, and apart, from runs that aren't among those timed here. For a metal complex that any cycle doses, a whole silane, H2, O2, O3 and N2O, that is only among the forms in which it lands from the gas. Atoms count as bonded within 1.22 times the sum of their covalent radii plus 0.1 Å, and hollows of different stacking aren't told apart.", "search": "The learned potential PET-MAD began 18 scans and 40 guesses with the bonds half made, and refined the lowest, which it also tried at 24 other places. Another learned potential climbed from 32 copies of the lowest tops. DFT tried 2 of the lowest paths, and a lower one may exist. Moves between sites and conformers are taken to be faster than the step. One calculator jumped between all these structures, which is the likely cause of any warning on its trajectory's energy.", "known_errors": ["Against 15 barriers of small molecules on Ru, Rh, Ir and NiAl, derived from measurements (three are those of functionals that match molecular beams, one of them RPBE), the mean absolute error was 0.41 eV (46% of the mean size) in rev-vdW-DF2, 0.50 (55%) in r²SCAN+rVV10, 0.35 (39%) in optB88-vdW and 0.16 (18%) in RPBE. On average rev-vdW-DF2 put the 7 from the gas 0.56 eV (77%) too low, the 5 splittings on the surface 0.29 eV (31%) too low and the 3 recombinations 0.28 eV (22%) too high. In rev-vdW-DF2, 29 differences between them of over 0.2 eV (0.87 on average) were 58% off, and 86% had the right sign. So rev-vdW-DF2 missed our pass mark (0.2 eV and 25%, with differences under 50% off and 85% right in sign). RPBE met it. Trends between faces are barely tested. No measured case had a halogen, a precursor or a large ligand, or was on Mo or a silicide.", "In all 26 whole reactions that were checked against tabulated enthalpies (of metal halides, carbonyls and RuO₄), all four methods put the way from the gaseous precursor to the film too far uphill, by a mean 1.6 to 1.9 eV a molecule (47% to 57% of the mean size). Their spread doesn't show this error, and how it's shared among the steps is unknown.", "A random 162 steps were searched again on PET-MAD alone, about three times as hard and from another seed. In rev-vdW-DF2 its top was over 0.1 eV lower (about 14% of a typical barrier) in 24, and that much higher in 11. Only 10 of the lower ones were converged saddles that lead to the products, and those were at most 0.5 eV lower.", "As a test of the program alone, VASP made r²SCAN+rVV10 single points on the same structures for 1099 steps of smaller fragments without spin. Its barriers differed from our DFT code's by a mean 0.004 eV (0.6% of their mean size), and by at most 0.03."], "outcome": "The top is a saddle that was converged on DFT's forces, with a negative curvature along its mode. DFT relaxations from its two sides gave the structures before and after it. Those could stop at 0.05 eV/Å, so either may be a shelf and no true minimum.", "top_above_the_reactants_eV": {"rev-vdW-DF2": 1.06, "r²SCAN+rVV10": 1.1, "optB88-vdW": 0.94, "RPBE": 1.27, "range": "0.33 eV, 30% of their mean size (0.16 eV without RPBE)"}, "reaction_energy_eV": {"rev-vdW-DF2": 0.36, "r²SCAN+rVV10": 0.18, "optB88-vdW": 0.28, "RPBE": -0.26, "range": "0.62 eV, 230% of their mean size (0.18 eV without RPBE)", "signs": "differ, but only by RPBE's"}, "rates": {"about": "By transition-state theory, at kT/h over the highest in free energy of the top and the two sides, with no tunnelling, diffusion or count of equivalent paths. Where two fragments meet, a constant is per site, and is to be multiplied by both coverages. The adsorbate's atoms vibrate harmonically on a rigid slab, with imaginary modes and those under 50 cm⁻¹ raised to that, which understates the entropy of what is loosely bound.", "°C": [200, 300, 400], "forward": {"rev-vdW-DF2_zero_point_change_to_the_top_eV": 0.0, "rev-vdW-DF2_prefactor_over_the_top_at_300_°C_per_s": "2.7e+12", "log10_rate_constant_per_s": {"rev-vdW-DF2": [1.1, 3.1, 4.5], "r²SCAN+rVV10": [0.8, 2.8, 4.3], "optB88-vdW": [2.5, 4.2, 5.4], "RPBE": [-1.1, 1.3, 3.0], "range": [3.6, 2.9, 2.4], "range_without_RPBE": [1.7, 1.4, 1.1]}}, "backward": {"rev-vdW-DF2_zero_point_change_to_the_top_eV": -0.02, "rev-vdW-DF2_prefactor_over_the_top_at_300_°C_per_s": "6.2e+11", "log10_rate_constant_per_s": {"rev-vdW-DF2": [4.5, 5.8, 6.7], "r²SCAN+rVV10": [2.2, 3.9, 5.1], "optB88-vdW": [5.0, 6.2, 7.1], "RPBE": [-4.3, -1.4, 0.5], "range": [9.3, 7.6, 6.6], "range_without_RPBE": [2.8, 2.3, 2.0]}}}, "in_rev-vdW-DF2": {"apart": {"NbBr5*": "Nb to 2 Nb and 5 Si; Br to 1 Nb (×2); Br to 1 Si (×2)", "SiCl3*": "Si to 1 Nb; Cl to 1 Nb", "NbBr4*": "Nb to 2 Nb and 5 Si; Br to 1 Si (×2); Br to 1 Nb (×2)", "SiBrCl3*": "no bond to the slab"}, "along_the_path": {"before": {"eV_against_the_top_on_the_structures_mesh": -0.3, "parting_Nb1–Br4_Å": 2.77, "forming_Br4–Si8_Å": 3.62, "bonded": "Nb to 3 Nb and 2 Si; Br to 1 Nb (×3); Br to 1 Si; Si to 1 Si; Cl to 1 Nb"}, "top": {"eV_against_the_top_on_the_structures_mesh": 0.0, "parting_Nb1–Br4_Å": 3.3, "forming_Br4–Si8_Å": 2.74, "bonded": "Nb to 3 Nb and 3 Si; Br to 1 Nb (×3); Br to 1 Si; Si to 1 Si; Cl to 1 Nb"}, "after": {"eV_against_the_top_on_the_structures_mesh": -0.67, "parting_Nb1–Br4_Å": 4.23, "forming_Br4–Si8_Å": 2.23, "bonded": "Nb to 3 Nb and 3 Si; Br to 1 Nb (×3); Si to 1 Si; Cl to 1 Nb and 1 Si"}}, "at_the_top": {"bonds_to_the_slab_Å": {"Nb1–Si(s)": [2.52, 2.56, 3.31], "Nb1–Nb(s)": [3.4, 3.41, 3.51], "Br3–Nb(s)": [2.72], "Br4–Si(s)": [2.83], "Br5–Nb(s)": [2.67], "Br6–Nb(s)": [2.73], "Si8–Si(s)": [2.34], "Cl9–Nb(s)": [2.64]}, "own_bonds_Å": {"Nb1–Br2": 2.54, "Nb1–Br3": 2.71, "Nb1–Br5": 2.68, "Nb1–Br6": 2.68, "Br4–Si8": 2.74, "Cl7–Si8": 2.06, "Si8–Cl9": 2.38, "Si8–Cl10": 2.06}, "bader_charge_e": -1.31, "bader_charges_e": {"Nb1": 1.38, "Br2": -0.47, "Br3": -0.48, "Br4": -0.47, "Br5": -0.47, "Br6": -0.48, "Cl7": -0.71, "Si8": 1.75, "Cl9": -0.65, "Cl10": -0.72}, "work_function_eV": {"clean": 4.98, "with_it": 5.41}, "d_band_centre_of_the_bonded_atoms_when_clean_eV": 0.62, "largest_move_of_a_slab_atom_Å": 0.33, "wavenumbers_cm-1": "123i 21 39 44 51 56 59 70 73 87 99 101 105 108 119 123 134 139 144 151 156 161 193 195 210 220 240 256 519 556", "structure_Å": "Nb1 0.00 0.00 1.40; Br2 -0.14 -0.04 3.93; Br3 1.01 2.50 1.65; Br4 -2.52 1.98 2.16; Br5 2.57 -0.46 2.01; Br6 -2.23 -1.46 1.68; Cl7 -5.00 3.82 3.55; Si8 -3.55 4.52 2.25; Cl9 -4.61 6.62 1.90; Cl10 -1.90 5.27 3.24; Si(s) 0.38 -0.25 -1.88; Nb(s) 1.23 2.21 -1.04; Nb(s) -1.99 -1.32 -1.04; Nb(s) 2.64 -0.65 -0.66; Si(s) -1.35 1.33 -0.33; Si(s) 0.40 -2.08 0.01; Si(s) -3.73 4.37 -0.08; Nb(s) -5.26 6.49 -0.66"}}, "notes": ["SiBrCl3* is taken as it lands from the gas, with no full bond from its Si to the slab. A form with one may be much lower, and may be the one in which it lands on another face.", "Whatever has over nine atoms other than H is in a wider cell than the rest. Each energy is taken against its own cell's clean slab.", "Past the top further bonds part, to give NbBr4* + SiBrCl2* + Cl*, so the path doesn't end at the equation's products, and any backward rate follows only from detailed balance."], "run_times": ["a search for a fragment's poses with the learned potential PET-MAD (122 atoms): 1,337 s on 16 vCPUs (Intel Xeon).", "a search for a step's saddles with the learned potential PET-MAD (126 atoms): 3,353 s on 16 vCPUs (Intel Xeon).", "rev-vdW-DF2 search for a saddle and its ends in our DFT code, with the learned potential PET-MAD choosing the steps, 2 runs (126 atoms): 608 to 686 s each on 16 vCPUs (AMD EPYC).", "rev-vdW-DF2 relaxation of a slab in our DFT code (116 atoms): 73 s on 16 vCPUs (AMD EPYC).", "rev-vdW-DF2 single point on a slab in our DFT code, with a search for lower electronic states, 3 runs (116 to 126 atoms): 48 to 345 s each on 16 vCPUs (AMD EPYC, Intel Xeon).", "r²SCAN+rVV10 single point on a slab in our DFT code, with a search for lower electronic states, 2 runs (116 to 126 atoms): 156 to 188 s each on 16 vCPUs (AMD EPYC).", "optB88-vdW single point on a slab in our DFT code, with a search for lower electronic states, 2 runs (116 to 126 atoms): 41 to 54 s each on 16 vCPUs (AMD EPYC).", "RPBE single point on a slab in our DFT code, with a search for lower electronic states, 2 runs (116 to 126 atoms): 42 to 92 s each on 16 vCPUs (AMD EPYC, Intel Xeon).", "searches for saddles and their ends with a learned potential, and not DFT (126 atoms): 10 s on one shared H100.", "rev-vdW-DF2 force constants of an adsorbate by finite differences in our DFT code, 2 runs (126 atoms): 572 to 614 s each on 16 vCPUs (AMD EPYC)."]}